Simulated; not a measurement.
{"formula": "Ca2LaZn9", "space_group": "R-3m", "property": "Bader charges", "method": {"name": "r²SCAN, with Bader's analysis of the density", "program": "our DFT code", "known_error": "In our tests on over 100 crystals, our DFT code's and VASP's mean charges of an element differed by 0.01 e in the median, and by about 0.3 e at most, in perchlorates, where our DFT code's match a calculation with all the electrons."}, "notes": ["Sites are numbered by element in the order of the structure's list, and are given only where an element's atoms differ by 0.05 e or more.", "A Bader charge is not an oxidation state: in a salt it's usually smaller, and in an alloy it also counts how the atoms share the space.", "Our own script averages the atoms' charges, and gives any maximum of the density on a bond between two like atoms of a non-metal or metalloid to those atoms.", "Electrons between the atoms, as in an electride, count as an atom's unless the density has a maximum there."], "structure": {"cell": {"a": 5.484, "c": 25.789}, "sites": [["Ca", "6c", 0, 0, 0.1437], ["La", "3a", 0, 0, 0], ["Zn", "3b", 0, 0, 0.5], ["Zn", "6c", 0, 0, 0.335], ["Zn", "18h", 0.164, 0.836, 0.2513]], "relaxed_in": "r²SCAN", "starting_structure": "a calculated one from the Alexandria database"}, "values": {"mean_charges_e": {"Ca": 1.31, "La": 1.37, "Zn": -0.44}, "charges_of_unlike_sites_e": {"Zn1": -0.58, "Zn2": -0.26, "Zn3": -0.48}, "mean_basin_volumes_Å3": {"Ca": 14.2, "La": 23.3, "Zn": 19.1}}, "ground_state": {"method": "r²SCAN", "program": "our DFT code", "energy_above_hull_meV_per_atom": 18, "magnetic_order": "none"}, "run_times": {"this_property": ["Our DFT code, r²SCAN single point with Bader charges (12 atoms, 500 k-points): 34 s on 4 vCPUs (AMD EPYC)."]}}